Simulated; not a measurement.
{"title": "NH₃(g) + Cl* → NH₂* + HCl(g), at a surface In atom on InN(11-20)", "sort": "exchange with a surface group", "process": "epitaxy on InN from the vapour, or its doping, pretreatment or contamination", "equation": "NH₃(g) + Cl* → NH₂* + HCl(g)", "surface": "InN(11-20): the unreconstructed a-plane. It is clean but for the reacting site. The site is two bonded surface atoms (In and N), of which the first bears Cl and the second H. The step takes place at the first of those two atoms. In the equation, * marks a group on the surface.", "molecules": ["ammonia"], "series": [{"series": "exchange with a surface group, as the crystal changes (reaction: NH₃(g) + Cl* → NH₂* + HCl(g); face: (11-20); cover of the other sites: none; other atom's group: H)", "what_changes": "the crystal", "here": "InN, at a surface In atom"}, {"series": "exchange with a surface group, as the reaction changes (crystal: InN; face: (11-20); cover of the other sites: none; other atom's group: H; at a surface In atom)", "what_changes": "the reaction", "here": "NH₃(g) + Cl* → NH₂* + HCl(g)"}, {"series": "exchange with a surface group, as the face changes (reaction: NH₃(g) + Cl* → NH₂* + HCl(g); crystal: InN; cover of the other sites: none; other atom's group: H; at a surface In atom)", "what_changes": "the face", "here": "(11-20)"}], "method": {"slab": "The slab has 5 atomic layers, and was built at the bulk's r²SCAN+rVV10 lattice constants. Its lowest layer is held, as is the underside's ending of H. The top's reconstruction and cover were chosen, and weren't tested against others. For this record DFT relaxed all but the 32 held atoms of the slab's 98 (In₄₀N₄₀H₁₇Cl), in a periodic cell of 12.25 by 11.41 Å at 90° (1.40 nm²) that is 25 Å high.", "dft": "Plane-wave PAW DFT in our DFT code, with a cutoff of 510 eV (around which the plane waves fade out), a 2×2 mesh of k-points shifted from Γ by 0.5 and 0.5 of a step, Gaussian smearing of 0.02 eV and a dipole correction. Each gas is one molecule in a box, at the same cutoff. Structures were converged on r²SCAN+rVV10's own forces, to 0.03 eV/Å unless a doubt says otherwise, by our optimiser, in which a learned potential only chooses the next point. Each energy is then a single point with a search for lower electronic states, magnetic ones included. The values in HSE06-D3(BJ), rev-vdW-DF2, RPBE and ωB97M-V are such single points on r²SCAN+rVV10's structures, and not those methods' own minima or saddles. RPBE has no dispersion term, so can put a state that dispersion binds, as it does a large adsorbed molecule, far too high.", "search": "Paths were searched with the potential PET-MAD (PET-MAD-S 1.6, learned from r²SCAN without spin), with D3(BJ) added. From 1 choice of reacting atoms it relaxed 80 poses with the bonds half made, tried to climb from 16 of them to saddles, and drove the bonds from 10 other starts, and found 8 paths, repeats included. One of the lowest paths was then tried in DFT. A lower path, or another reaction altogether, may exist. Any barrier between the gas and the path's start wasn't searched for in DFT.", "zero_point_terms": "They are harmonic, from the vibrations of 10 atoms at and around the reacting bonds, with all the others held. Each is for r²SCAN+rVV10's own states, and needn't suit a method whose value is between others.", "warnings": "The optimiser's points go through the program's interface for dynamics, which can warn of a trajectory's energy whenever the search jumps to an unrelated structure. A real change of electronic state at a given structure shows against its single point, and is then listed as a doubt."}, "known_errors": ["This sort of step hasn't been checked against measurements. Where 17 of our saddles' energies from the gas were set against experiments, mostly for small molecules on silicon and metals, r²SCAN+rVV10 was off by 0.38 eV on average (70% of their mean size), and too low in 16. On the same structures the error was 0.30 eV (55%) in rev-vdW-DF2, 0.28 eV (51%) in RPBE.", "In 94 random steps of this kind, a second search with two to four times the tries found a path more than 0.1 eV lower, or one with no barrier, in 6, where barriers averaged 1.0 eV. Six slower ones hadn't ended, and neither search can find a mechanism that wasn't among its routes.", "On our structures, mostly of non-metals, VASP's single points repeated 133 of r²SCAN+rVV10's barriers to 0.008 eV on average (1% of their mean size), and 159 reaction energies to 0.012 eV (1%). A finer k-mesh moved such values by under 0.01 eV on average (under 1%), and by 0.17 eV at most.", "Energies are electronic ones, extrapolated to no smearing, with no zero-point, thermal or entropy terms and no spin–orbit coupling. They hold for this slab and coverage, and the slab's size wasn't varied for this case."], "doubts": ["Some of these results are doubtful; see the notes after them."], "reacting_bonds": {"site_and_mechanism": "the molecule's H atom bonds to the surface group's Cl atom, and the rest of the molecule stays on the surface", "bonds_to_form": ["H100–Cl98"], "bonds_to_break": ["N99–H100"], "pairs_that_the_search_drew_together": ["N99–In10"], "bonds_free_to_break_or_stay": ["In10–Cl98"]}, "outcome": "No saddle was found. The atoms were dragged into the product's bonding, and fell out of it when they were let go. So as far as it was followed, the step needs only the rise to the products apart. The rest of the way to the gas wasn't calculated.", "values": [{"quantity": "rise with no saddle", "definition": "The energy of the products apart less that of the adsorbed complex. r²SCAN+rVV10 found no saddle on the way. The other methods didn't test for one.", "eV": {"r²SCAN+rVV10": 3.08, "HSE06-D3(BJ)": 3.18, "rev-vdW-DF2": 2.78, "RPBE": 2.42, "ωB97M-V": 3.14}, "agreement": "The slab's 4 methods with dispersion span 0.40 eV, or 13% of r²SCAN+rVV10's value.", "zero_point_term_to_add_eV": {"r²SCAN+rVV10": -0.21}}, {"quantity": "adsorption energy", "definition": "The energy of the adsorbed complex less that of the reactants apart. It's negative where the gas binds, before it reacts. Only places near the reacting sites were searched.", "eV": {"r²SCAN+rVV10": -1.76, "HSE06-D3(BJ)": -1.76, "rev-vdW-DF2": -1.59, "RPBE": -1.1, "ωB97M-V": -1.78}, "agreement": "The slab's 4 methods with dispersion agree on the sign, and span 0.19 eV, or 11% of r²SCAN+rVV10's value. RPBE, without dispersion, has the same sign as r²SCAN+rVV10.", "zero_point_term_to_add_eV": {"r²SCAN+rVV10": 0.12}}, {"quantity": "reaction energy", "definition": "The energy of the products apart less that of the reactants apart. It's negative where the step releases energy. The surface after was relaxed from this path's end, and may not be in its lowest form.", "eV": {"r²SCAN+rVV10": 1.32, "HSE06-D3(BJ)": 1.41, "rev-vdW-DF2": 1.19, "RPBE": 1.32, "ωB97M-V": 1.37}, "agreement": "The slab's 4 methods with dispersion agree on the sign, and span 0.22 eV, or 17% of r²SCAN+rVV10's value. RPBE, without dispersion, has the same sign as r²SCAN+rVV10.", "zero_point_term_to_add_eV": {"r²SCAN+rVV10": -0.09}}], "notes": ["The search met a form of the surface 0.11 eV below the one that it began from, and energies count from the lower. A state that doesn't share that form may be too high by about as much."], "states": {"about": "All of these are r²SCAN+rVV10's, unless a key names another method. An atom's number is its place in the cell, and a bonded neighbour is any atom within about 1.3 times the sum of the covalent radii, which at a saddle can be a mere contact. Energies count from the surface before the step, with any arriving gas far away. Stiff vibrations are the harmonic ones above 1300 cm⁻¹, of the atoms around the reacting bonds alone. A slab's gap and edges are those of the whole thin slab at its k-points, surface states and underside included, so they aren't the material's own. Those points omit Γ, so they can overstate even the slab's gap, and serve only to compare states. Where a molecule has no bound empty level, its LUMO is a state of its box. The dipole is the whole cell's, and is positive where its positive end is on top.", "in_order": [{"state": "the surface before the step", "is": "a minimum", "lengths_Å": {"In10–Cl98": 5.13}, "stiff_vibrations_per_cm": [3433], "bonded_neighbours_Å": {"In10": "N12 2.05, N24 2.10, N7 2.11", "Cl98": "In5 2.37"}, "bader_charges_e": {"In10": 1.47, "Cl98": -0.65}, "gap_eV": {"r²SCAN+rVV10": 1.44, "HSE06-D3(BJ)": 2.09}, "band_edges_from_the_vacuum_eV": {"r²SCAN+rVV10": {"highest_filled": -5.91, "lowest_empty": -4.48}, "HSE06-D3(BJ)": {"highest_filled": -6.29, "lowest_empty": -4.2}}, "dipole_e_Å": 0.06}, {"state": "the arriving gas", "is": "a molecule of NH₃", "lengths_Å": {"N99–H100": 1.01}, "stiff_vibrations_per_cm": [1670, 1671, 3473, 3592, 3595], "bonded_neighbours_Å": {"N99": "H100 1.01, H101 1.01, H102 1.01", "H100": "N99 1.01"}, "bader_charges_e": {"N99": -1.05, "H100": 0.35}, "homo_lumo_gap_eV": {"r²SCAN+rVV10": 6.23, "HSE06-D3(BJ)": 6.76}}, {"state": "the adsorbed complex", "is": "a minimum off the path, the lowest that was found with the gas whole, which may lie at another site", "energy_eV": -1.76, "lengths_Å": {"N99–H100": 1.03, "N99–In10": 2.25, "H101–In10": 2.67}, "stiff_vibrations_per_cm": [1627, 1674, 3053, 3234, 3430, 3553], "bonded_neighbours_Å": {"In10": "N12 2.08, N24 2.14, N7 2.15, N99 2.25", "N99": "H102 1.01, H100 1.03, H101 1.04, In10 2.25", "H100": "N99 1.03", "H101": "N99 1.04"}, "bader_charges_e": {"In10": 1.58, "N99": -1.21, "H100": 0.44, "H101": 0.46, "sum over the atoms from the gas": 0.1}, "gap_eV": {"r²SCAN+rVV10": 1.52, "HSE06-D3(BJ)": 2.17}, "dipole_e_Å": 0.38}, {"state": "the path's start", "is": "a minimum", "energy_eV": -1.29, "lengths_Å": {"H100–Cl98": 4.71, "N99–H100": 1.01, "N99–In10": 4.52, "In10–Cl98": 2.38}, "other_bonds_since_the_reactants": "In13–N99 formed, and In5–Cl98 parted"}, {"state": "the path's end", "is": "no minimum, but the point to which the atoms were dragged", "energy_eV": 1.25, "lengths_Å": {"H100–Cl98": 1.28, "N99–H100": 3.76, "N99–In10": 3.75, "In10–Cl98": 4.58}, "other_bonds_since_the_reactants": "In13–N99 formed, and In5–Cl98 parted"}, {"state": "the surface after the step", "is": "a minimum", "lengths_Å": {"N99–In10": 3.75}, "stiff_vibrations_per_cm": [1550, 3192, 3389, 3515], "bonded_neighbours_Å": {"In10": "N12 2.03, N24 2.12, N7 2.14", "N99": "H102 1.02, H101 1.02, In13 2.12"}, "bader_charges_e": {"In10": 1.42, "N99": -1.27}, "gap_eV": {"r²SCAN+rVV10": 1.34, "HSE06-D3(BJ)": 1.98}, "band_edges_from_the_vacuum_eV": {"r²SCAN+rVV10": {"highest_filled": -5.27, "lowest_empty": -3.93}, "HSE06-D3(BJ)": {"highest_filled": -5.63, "lowest_empty": -3.65}}, "dipole_e_Å": 0.5, "other_bonds_since_the_reactants": "In13–N99 formed"}, {"state": "the leaving gas", "is": "a molecule of HCl", "lengths_Å": {"H100–Cl98": 1.28}, "stiff_vibrations_per_cm": [2969], "bonded_neighbours_Å": {"Cl98": "H100 1.28", "H100": "Cl98 1.28"}, "bader_charges_e": {"Cl98": -0.29, "H100": 0.29}, "homo_lumo_gap_eV": {"r²SCAN+rVV10": 7.77, "HSE06-D3(BJ)": 8.29}}]}, "structures": {"about": "Positions in Å of the reacting groups and the atoms that hold them, with the vacuum along +z. The slab is periodic in its plane, so two bonded atoms may be printed a cell apart. The minima and saddles are r²SCAN+rVV10's.", "the path's start": "N7 5.12 5.03 14.45; In10 7.19 5.85 14.62; N12 7.12 7.93 14.52; In13 5.18 8.67 14.45; N24 8.12 5.05 12.82; Cl98 7.80 4.93 16.73; N99 3.66 8.23 16.12; H100 3.83 7.46 16.75; H101 2.71 8.12 15.70; H102 3.65 9.08 16.67", "the surface after the step": "N7 5.13 4.99 14.46; In10 7.04 5.95 14.32; N12 7.11 7.98 14.53; In13 5.06 8.63 14.64; N24 8.14 5.03 12.76; N99 3.96 7.35 15.92; H101 2.98 7.64 15.86; H102 4.21 7.46 16.90"}, "notes_on_the_results": {"doubts": ["As relaxed, the surface differs from the surface as it was built and described: it has gained 1 In–Cl bond and has lost 1 In–Cl bond."]}, "run_times": ["relaxations with the learned potential PET-MAD and D3(BJ) (98 atoms): 24 s on 8 vCPUs (AMD EPYC).", "search for the step's paths with the learned potential PET-MAD and D3(BJ) (102 atoms): 1,258 s on 16 vCPUs (AMD EPYC).", "r²SCAN+rVV10 relaxation in our DFT code, with the learned potential PET-MAD choosing the steps, 5 runs (98 to 102 atoms): 44 to 166 s each on 16 vCPUs (AMD EPYC, Intel Xeon).", "r²SCAN+rVV10 single point in our DFT code, with a search for lower electronic states, 7 runs (98 to 102 atoms): 119 to 407 s each on 16 vCPUs (AMD EPYC, Intel Xeon).", "r²SCAN+rVV10 relaxation of a molecule in our DFT code, with the learned potential PET-MAD choosing the steps, 2 runs (2 to 4 atoms): 12 to 42 s each on 8 vCPUs (AMD EPYC, Intel Xeon).", "r²SCAN+rVV10 single point of a molecule in our DFT code, with a search for lower electronic states, 2 runs (2 to 4 atoms): 13 to 24 s each on 8 vCPUs (AMD EPYC, AMD EPYC 9755).", "r²SCAN+rVV10 search for saddles and their ends in our DFT code, with the learned potential PET-MAD choosing the steps (102 atoms): 2,622 s on 16 vCPUs (Intel Xeon).", "rev-vdW-DF2 single point of a molecule in our DFT code, with a search for lower electronic states, 2 runs (2 to 4 atoms): 10 to 13 s each on 8 vCPUs (AMD EPYC).", "RPBE single point of a molecule in our DFT code, with a search for lower electronic states, 2 runs (2 to 4 atoms): 6 to 8 s each on 8 vCPUs (AMD EPYC).", "HSE06-D3(BJ) single point of a molecule in our DFT code, with a search for lower electronic states, 2 runs (2 to 4 atoms): 11 to 32 s each on 8 vCPUs (AMD EPYC, Intel Xeon).", "ωB97M-V single point of a molecule in our DFT code, with a search for lower electronic states, 2 runs (2 to 4 atoms): 32 to 71 s each on 8 vCPUs (AMD EPYC, Intel Xeon).", "rev-vdW-DF2 single point in our DFT code, with a search for lower electronic states (98 atoms): 102 s on 16 vCPUs (Intel Xeon).", "RPBE single point in our DFT code, with a search for lower electronic states (98 atoms): 98 s on 16 vCPUs (Intel Xeon).", "HSE06-D3(BJ) single point in our DFT code, with a search for lower electronic states (98 atoms): 23 s on one H100.", "ωB97M-V single point in our DFT code, with a search for lower electronic states (98 atoms): 61 s on one H100.", "rev-vdW-DF2 single points on 2 structures in our DFT code, with a search for lower electronic states (102 atoms): 378 s on 16 vCPUs (Intel Xeon).", "RPBE single points on 2 structures in our DFT code, with a search for lower electronic states (102 atoms): 137 s on 16 vCPUs (AMD EPYC).", "HSE06-D3(BJ) single points on 2 structures in our DFT code, with a search for lower electronic states (102 atoms): 42 s on one H100.", "ωB97M-V single points on 2 structures in our DFT code, with a search for lower electronic states (102 atoms): 113 s on one H100.", "r²SCAN+rVV10 force constants by finite differences in our DFT code, 3 runs (98 to 102 atoms): 575 to 1,622 s each on 16 vCPUs (AMD EPYC, Intel Xeon).", "r²SCAN+rVV10 force constants by finite differences in our DFT code, 2 runs (2 to 4 atoms): 27 to 40 s each on 8 vCPUs (AMD EPYC)."]}